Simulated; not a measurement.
{"formula": "La2MgGeO6", "space_group": "R-3", "property": "elastic stiffness", "method": {"name": "r²SCAN, from the stresses under small strains with the atoms relaxed, at 0 K", "program": "dft", "known_error": "In our tests of r²SCAN on semiconductors and insulators without moments, the bulk modulus was typically 6% from the measured one (167 crystals), and the shear modulus 4%, mostly too high (57)."}, "notes": ["The remaining notes are on the crystal's structure and ground state.", "The gap in r²SCAN is typically 20 to 30% too narrow, by our tests."], "caution": "Some of these results are doubtful; see the notes after them.", "structure": {"cell": {"a": 5.521, "c": 13.334}, "sites": [["La", "6c", 0, 0, 0.2506], ["Mg", "3a", 0, 0, 0], ["Ge", "3b", 0, 0, 0.5], ["O", "18f", 0.0148, 0.4495, 0.2477]], "relaxed_in": "r²SCAN", "starting_structure": "a measured one from the Crystallography Open Database"}, "values": {"bulk_modulus_GPa": null, "shear_modulus_GPa": null, "young_modulus_GPa": null, "poisson_ratio": null, "elastically_stable": null, "elastic_constants_GPa": null, "density_g_per_cm3": 6.66}, "ground_state": {"method": "r²SCAN", "program": "dft", "energy_above_hull_meV_per_atom": 0, "magnetic_order": "none"}, "notes_on_the_results": {"notes": ["A strain of about 1% moves atoms by up to 0.18 Å, too far for the stresses to be taken as linear in it, so there are no reliable elastic constants. The crystal is very soft along that motion, or unstable. Atoms of the site O move furthest, one of them roughly along [111], under the strain ε₃ = +1%, ε₄ = +1.5% (x along a and y in the plane of a and b).", "A linear fit to the stresses all the same gives, in GPa, C₁₁ = 251, C₁₂ = 122, C₁₃ = 117, C₃₃ = 281, C₄₄ = 86.1, C₁₄ = 9.2, C₁₅ = 19.7 (atoms relaxed under strains of about 1%, x along a and y in the plane of a and b). Hill's mean of those gives a bulk modulus of 166 GPa and a shear modulus of 72.7 GPa. These numbers may be far off, and don't count as results.", "The remaining notes are on the crystal's structure and ground state.", "The crystal's relaxation began in space group R3 with 10 atoms in the primitive cell, and ended within 0.03 Å of the higher symmetry of space group R-3."]}, "run_times": {"this_property": ["r²SCAN relaxation in a fixed cell for the elastic constants, 4 runs (10 atoms, 162 k-points): from 25 s (6 steps) to 71 s (15 steps) on 16 vCPUs (AMD EPYC), summing to 3.0 min."]}}